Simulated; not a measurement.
{"formula": "BaMgZnGa", "space_group": "R3m", "property": "optical response and colour of a metal", "method": {"name": "r²SCAN", "program": "dft", "known_error": "In our tests on 21 metals, its reflectance near 633 nm missed the measured one by 4 percentage points in the median, but by 19 to 28 in copper, TiN and AuAl₂, and in an earlier test by 38 in VN."}, "notes": ["The spectrum is that of independent particles, without local fields or spin–orbit coupling. The free electrons' damping isn't calculated, but taken as 0.1 eV. The transitions between bands are smeared by 0.1 eV, and their lifetimes, which would smooth peaks and dips, are left out.", "A reflectance is a flat surface's at normal incidence, and the colour is that of its mirror reflection in daylight. They and ε are means over polarisations. The film is free-standing and has that mean ε, and the sunlight is AM1.5G. The sphere is far smaller than the wavelength, and a value for a range is a mean over photon energy. The dip is the lowest clear local minimum from 390 to 750 nm, and its place is only rough.", "These are the figures of the magnetic order that is given, and can change much with that order. The plasma energy and colour can be far off if the moments are false.", "The lowest plasmon is taken as the first energy at which ε₁ rises through zero with an ε₂ under 2, or under 5 if that zero is sharp. The strongest peak of energy loss can lie far higher. Over 8 eV ε₁ often grazes zero, so the plasmon can be many eV wide, and another zero could have counted. Its energy hasn't been tested against measurement."], "caution": "The crystal's structure or ground state is in some doubt; see the notes after the results.", "values": {"unscreened_plasma_energy_of_free_electrons_eV": 3.49, "least_unscreened_plasma_energy_over_polarisations_eV": 2.58, "polarisation_of_plasmon_and_onset": "across c", "lowest_plasmon_eV": 9.83, "interband_onset_eV": null, "reflectance_percent": {"450 nm": 53, "550 nm": 49, "633 nm": 55, "650 nm": 55}, "permittivity_at_633_nm": {"ε1": -6.9, "ε2": 15}, "dip_in_reflectance": {"wavelength_nm": 540, "reflectance_percent": 49}, "interband_ε2": {"0.5 eV": 50, "0.75 eV": 39, "1 eV": 29, "1.25 eV": 20, "1.5 eV": 22, "2 eV": 14, "3 eV": 8.8, "5 eV": 4.1}, "plasmonic_quality_−ε1/ε2_at_633_nm": 0.45, "colour_CIELAB": {"L*": 77, "a*": 5, "b*": -2, "C*": 5}, "sunlight_absorbed_by_an_opaque_piece_percent": 44, "daylight_through_a_10_nm_film_percent": 34, "width_of_hyperbolic_range_eV": 0.0, "absorption_of_a_small_sphere_in_water_um2_per_um3": {"400 to 700 nm": 17, "700 to 1350 nm": 6.9}, "mean_interband_ε2_from_800_to_2500_nm": 31}, "structure": {"cell": {"a": 4.626, "c": 18.031}, "sites": [["Ba", "3a", 0, 0, 0], ["Mg", "3a", 0, 0, 0.4995], ["Zn", "3a", 0, 0, 0.1951], ["Ga", "3a", 0, 0, 0.7979]], "relaxed_in": "r²SCAN", "starting_structure": "a calculated one from the Alexandria database"}, "ground_state": {"method": "r²SCAN", "program": "dft", "energy_above_hull_meV_per_atom": 94, "magnetic_order": "ferromagnetic", "kind_of_order_is_decided_in_this_method": false}, "notes_on_the_results": {"notes": ["The free electrons' plasma energy is 3.49 eV (3.9 across c and 2.6 along c). The plasmon is given for light polarised across c, where the crystal conducts best. With the transitions between bands, the lowest plasmon lies at 9.83 eV, where that polarisation's ε₁ rises through zero and ε₂, with the free electrons' part, is 0.41.", "Up to 8 eV, the mean ε₂ of the transitions between bands has a local peak of 49 at 0.6 eV. For light polarised across c, the ε₂ of the transitions between bands is already over 1 at 0.3 eV, the lowest energy that is looked at, so no onset is given. A clear window, in which it stays under 1 just above the plasmon, is looked for only where the plasmon lies under 5 eV.", "At 633 nm, by axis, ε is −12 + 19i across c and 4.3 + 7.3i along c. Depending on the polarisation, it reflects 68% across c and 30% along c, a contrast of 37 points by the unrounded values.", "The absorption of a small sphere of it in water has no strong, clear peak between 0.5 and 5 eV, but rises to 137 μm² per μm³ by 5 eV. The sphere's plasmon needs ε₁ near −3.5 and a small ε₂.", "From 0.88 eV to 3.90 eV, ε₁ is negative for one polarisation and positive for another. But to count as hyperbolic it has to be larger in size than ε₂ in both, and no such range is 0.05 eV wide. Within that stretch it comes nearest at 3.24 eV, where ε is −7.1 + 6.6i across c and 7.0 + 8.8i along c.", "The remaining notes are on the crystal's structure and ground state.", "The magnetic order is undecided, since no order with opposed spins was tried. DFT often gives a metal weak moments that the real one lacks, so this one's may not be real."]}, "run_times": {"this_property": ["r²SCAN single point with independent-particle optics (4 atoms, 2,646 k-points, 60 bands, k·p interpolation between the k-points, spin-polarised): 53 s on 16 vCPUs (AMD EPYC)."]}}